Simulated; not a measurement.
{"formula": "CaCuSn3", "space_group": "Cmmm", "property": "electric field gradients and quadrupole couplings", "method": {"name": "r²SCAN", "program": "dft", "known_error": "In our tests on 74 crystals, 83 quadrupole couplings of various elements lay typically 10% from the measured ones, and within 25% four times in five, though small ones can be far off."}, "notes": ["The gradients are for atoms at rest. Vzz is the tensor's principal value of largest size. A coupling is the size of eQVzz/h, for the isotope's tabulated quadrupole moment Q (Stone, IAEA, INDC(NDS)-0833, 2021). A site's number counts its element's sites in the structure's order.", "Spin–orbit coupling is left out, which can move the gradients at and beside Sn. In our tests it moved some heavy elements' by next to nothing, and Bi's in Bi₂Se₃ by over half.", "The remaining notes are on the crystal's structure and ground state.", "r²SCAN puts grey tin, the reference for Sn, about 0.1 eV per atom too far below white tin, the metal (against the real difference in Mehl et al., arXiv:2010.07168). So a metal's formation energy can be about 0.1 eV too high for each Sn atom, as our fit to measured intermetallics also finds, with a wide scatter. That changes its energy above the hull only where elemental Sn is a competing phase."], "caution": "Some of these results are doubtful; see the notes after them.", "values": {"sites": {"Ca": {"Vzz_1e21_V_per_m2": -0.53, "asymmetry": 0.32, "isotope": "43Ca", "quadrupole_coupling_size_MHz": 0.528, "highest_NQR_line_MHz": 0.112}, "Cu": {"Vzz_1e21_V_per_m2": -1.89, "asymmetry": 0.35, "Vzz_axis": "along b (towards a neighbouring Sn)", "isotope": "63Cu", "quadrupole_coupling_size_MHz": 10.1, "highest_NQR_line_MHz": 5.14}, "Sn1": {"Vzz_1e21_V_per_m2": 9.36, "asymmetry": 0.66}, "Sn2": {"Vzz_1e21_V_per_m2": 9.8, "asymmetry": 0.27}, "Sn3": {"Vzz_1e21_V_per_m2": 11.6, "asymmetry": 0.08}}}, "structure": {"cell": {"a": 4.545, "b": 24.104, "c": 4.56}, "sites": [["Ca", "4i", 0, 0.1696, 0], ["Cu", "4j", 0, 0.3879, 0.5], ["Sn", "4i", 0, 0.4408, 0], ["Sn", "4j", 0, 0.0595, 0.5], ["Sn", "4j", 0, 0.2841, 0.5]], "relaxed_in": "r²SCAN", "starting_structure": "a calculated one from the Alexandria database"}, "ground_state": {"method": "r²SCAN", "program": "dft", "energy_above_hull_meV_per_atom": 29, "magnetic_order": "none"}, "notes_on_the_results": {"notes": ["By Löwdin's projections, Cu's d orbitals hold 9.74 electrons, and dxy + dx²−y² − (dxz + dyz)/2 − dz² is −0.02, with z along the axis of Vzz. These counts move charge from anions to cations, so they compare only between sites with like neighbours, and to about 0.03 electron. A positive imbalance makes Vzz more positive, but uneven p orbitals, which aren't counted, often outweigh it.", "At Ca, Sn1, Sn2 and Sn3, a coarser mesh of k-points may change the gradient by up to a quarter, or by 0.04 × 10²¹ V/m² where it is small."]}, "run_times": {"this_property": ["r²SCAN single point with electric field gradients, 2 runs (10 atoms): 13 s (800 k-points) and 33 s (1,600 k-points) on 16 vCPUs (AMD EPYC).", "r²SCAN single point (10 atoms, 432 k-points): 15 s on 16 vCPUs (AMD EPYC).", "Together these used 16 vCPU-minutes."]}}